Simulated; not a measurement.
{"formula": "LaPd2As2", "space_group": "I4/mmm", "property": "shifts of the vibrations at Γ with pressure", "method": {"name": "harmonic modes at Γ, from force constants by perturbation theory in r²SCAN, in cells with 2% less and more volume, with the shape and atoms relaxed", "program": "The DFT code, with our own scripts for the modes and their slopes", "known_error": "In our only test on a metal, Sb, the slope was nearly twice the measured one, while in 14 insulators without moments, half of 62 measured slopes, all under 10 cm⁻¹ per GPa, were met within 0.4."}, "notes": ["A Grüneisen parameter is −d ln ν/d ln V, and a slope is that times the frequency over the bulk modulus, both at zero pressure and 0 K.", "Under 50 cm⁻¹ neither a Grüneisen parameter nor a slope counts as a value, since a small error in the forces can change them much.", "In our tests, two codes' Grüneisen parameters differed by up to 0.15 for lines above 170 cm⁻¹, and mostly by up to 0.4 for those from 90 to 150, and none under 90 was compared. For a line near 90 cm⁻¹ that pressure softens fast, they were −5.9 and −4.4.", "In our tests on 20 non-magnetic metals in r²SCAN, 1.5 times the k-points along each axis changed the highest line's Grüneisen parameter by 3% or less in 18, and by 10 and 14% in the other two.", "The k-points can move a metal's low modes far: in our tests a denser mesh raised one by half in one metal, and made a large imaginary one real in another.", "The remaining notes are on the crystal's structure and ground state.", "A real form can lie above another if it is made at high pressure or temperature. DFT can also misrank two forms, as r²SCAN puts rutile above anatase, and hcp Co above bcc."], "caution": "Some of these results are doubtful; see the notes after them.", "values": {"highest_mode_slope_cm-1_per_GPa": 5.5, "highest_mode_gruneisen_parameter": 2.67, "least_gruneisen_parameter_of_modes_from_50_cm-1": 2.13, "modes": [{"frequency_cm-1": 27, "symmetry": "Eg", "allowed_in": "Raman", "gruneisen_parameter": null, "slope_cm-1_per_GPa": null, "kinetic_energy_and_motion": "Pd 67%, As 33%"}, {"frequency_cm-1": 72, "symmetry": "B1g", "allowed_in": "Raman", "gruneisen_parameter": 4.2, "slope_cm-1_per_GPa": 2.7, "kinetic_energy_and_motion": "Pd 100%"}, {"frequency_cm-1": 97, "symmetry": "Eu", "allowed_in": "infrared", "gruneisen_parameter": 2.9, "slope_cm-1_per_GPa": 2.5, "kinetic_energy_and_motion": "La 67%, Pd 31%"}, {"frequency_cm-1": 109, "symmetry": "A2u", "allowed_in": "infrared", "gruneisen_parameter": 2.7, "slope_cm-1_per_GPa": 2.6, "kinetic_energy_and_motion": "La 71%, As 20%"}, {"frequency_cm-1": 125, "symmetry": "A2u", "allowed_in": "infrared", "gruneisen_parameter": 3.1, "slope_cm-1_per_GPa": 3.4, "kinetic_energy_and_motion": "As 50%, Pd 49%; stretches Pd–As"}, {"frequency_cm-1": 162, "symmetry": "Eu", "allowed_in": "infrared", "gruneisen_parameter": 2.6, "slope_cm-1_per_GPa": 3.8, "kinetic_energy_and_motion": "As 69%, Pd 26%; stretches Pd–As"}, {"frequency_cm-1": 188, "symmetry": "Eg", "allowed_in": "Raman", "gruneisen_parameter": 2.13, "slope_cm-1_per_GPa": 3.6, "kinetic_energy_and_motion": "As 67%, Pd 33%; stretches Pd–As"}, {"frequency_cm-1": 229, "symmetry": "A1g", "allowed_in": "Raman", "gruneisen_parameter": 2.67, "slope_cm-1_per_GPa": 5.5, "kinetic_energy_and_motion": "As 100%; stretches As–As and Pd–As"}], "bulk_modulus_GPa": 111, "percent_change_of_axes_for_1_percent_of_volume": {"a": 0.37, "c": 0.25}}, "structure": {"cell": {"a": 4.338, "c": 10.406}, "sites": [["La", "2a", 0, 0, 0], ["Pd", "4d", 0, 0.5, 0.25], ["As", "4e", 0, 0, 0.3794]], "relaxed_in": "r²SCAN", "starting_structure": "a calculated one from the Materials Project"}, "ground_state": {"method": "r²SCAN", "program": "dft", "energy_above_hull_meV_per_atom": 24, "magnetic_order": "none"}, "notes_on_the_results": {"notes": ["If it's really a metal, free electrons largely hide the infrared lines.", "A separate calculation of its harmonic spectrum, by frozen waves, found no imaginary mode at its own wavevectors.", "The remaining notes are on the crystal's structure and ground state.", "The crystal lies 24 meV per atom above another structure of this formula, one built by analogy with a form of LaNi₂As₂, in space group P4/nmm."]}, "run_times": {"this_property": ["r²SCAN relaxation in a fixed cell, 5 runs (5 atoms, 864 k-points): from 15 s (1 step) to 26 s (2 steps) on 4 vCPUs (Intel Xeon), summing to 98 s.", "r²SCAN DFPT Γ-point phonons with their ground state, 3 runs (5 atoms, 864 k-points): 1.9 to 2.5 min each on 16 vCPUs (AMD EPYC), summing to 6.4 min.", "Together these used 1.8 vCPU-hours."]}}